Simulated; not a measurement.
{"formula": "GdBi2O4Br", "space_group": "P4/mmm", "property": "lattice thermal conductivity", "of": {"temperature_K": 300}, "method": {"name": "the phonons' Boltzmann equation with three-phonon, four-phonon and isotope scattering but none by spins, and wave-like tunnelling between branches, on forces from r²SCAN", "program": "The DFT code, phono3py 4.13 and FourPhonon 1.3, with our own scripts for the force constants", "known_error": "In our test of r²SCAN near 300 K on 44 crystals that are bonded in three dimensions, it lay typically 13% above single crystals' measured values and 50% above polycrystals', and one in ten was off by a factor of 2. None of those was a metal or a magnet, or held hydrogen."}, "notes": ["The conductivity is a mean over directions, for the perfect lattice as it is at 0 K, whether or not that survives to this temperature.", "The force constants were fitted to the forces in 48 randomly displaced supercells, with Born charges found by perturbation theory with PBEsol, on the crystal as relaxed in that.", "The forces are those of the antiferromagnetic state that was calculated, at 0 K. Heat that the spins carry is left out, and so is their scattering of phonons. That scattering would lower the lattice's part, above all where the spins are disordered. In our test at 300 K, MnF₂, MnO and MnTe, and NiO and Fe₂O₃ with a U, came out at 0.7 to 1.4 times their measured conductivities, but Cr₂O₃ at 3.4 times.", "The strongest bonds set the cubic forces' share, which says little of a loosely held atom.", "The carriers' medians are weighted by the heat that each mode carries, and that of the free path needn't be the product of the other two. These medians follow whichever modes still carry the heat, so more scattering can raise them.", "The carriers' speed along a direction is only its part that way, and the figures that name no direction are of the mean.", "Branches are counted from the lowest at each wavevector.", "The phonons' mesh has 1,125 wavevectors, and a listed mode's share of the heat is that of all its equivalent wavevectors together. The modes nearest Γ also stand for the longer waves that the mesh misses, so their shares, and those of the lowest frequencies, depend on the mesh.", "Tunnelling between branches is in the conductivity, and is left out of the shares of the heat and of the medians.", "The heat capacity and the diffusivity too are the vibrations' alone.", "Wavevectors q are in the reciprocal axes of the conventional cell.", "The vibrations are calculated without spin–orbit coupling, which can shift them with such heavy atoms.", "The remaining notes are on the crystal's structure and ground state.", "The gap in r²SCAN is typically 20 to 30% too narrow, by our tests.", "With spin–orbit coupling a gap in r²SCAN is usually too narrow, so it needn't be nearer the real one than the gap without.", "r²SCAN can choose the wrong magnetic order, or give one to a crystal that really has none."], "caution": "Some of these results are doubtful; see the notes after them.", "values": {"conductivity_W_per_m_K": 6.6, "conductivity_by_axis_W_per_m_K": {"a": 9.2, "b": 9.2, "c": 1.3}, "isotopically_pure_conductivity_W_per_m_K": 6.6, "conductivity_in_100_nm_grains_W_per_m_K": 4.7, "conductivity_by_axis_within_one_100_nm_grain_W_per_m_K": {"a": 6.6, "b": 6.6, "c": 0.77}, "frequency_below_which_heat_is_carried_in_100_nm_grains_cm-1": {"50%": 68, "90%": 311}, "percent_of_heat_by_the_lowest_three_branches_in_100_nm_grains": 55, "lattice_thermal_diffusivity_mm2_per_s": 3.3, "isochoric_heat_capacity_MJ_per_m3_K": 2.02, "heat_carriers": {"median_free_path_nm": 38, "median_speed_km_per_s": 2.0, "median_lifetime_ps": 17, "percent_of_heat_capacity_that_carries_half_the_heat": 2.5}, "heat_carriers_along_the_best_direction": {"median_speed_km_per_s": 1.9, "median_lifetime_ps": 16, "percent_of_heat_capacity_that_carries_half_the_heat": 1.6}, "heat_carriers_along_the_worst_direction": {"median_speed_km_per_s": 1.2, "median_lifetime_ps": 49, "percent_of_heat_capacity_that_carries_half_the_heat": 0.15}, "frequency_below_which_heat_is_carried_cm-1": {"50%": 55, "90%": 278}, "percent_of_heat_by_frequency_cm-1": {"0 to 50": 47, "50 to 100": 32, "100 to 150": 8, "150 to 200": 1, "200 to 250": 1, "250 to 300": 3, "300 to 350": 4, "over 350": 4}, "percent_of_heat_by_branch": {"1": 19, "2": 27, "3": 20, "4": 4, "5": 3, "6": 3, "7 to 24": 24}, "modes_that_carry_the_most_heat": [{"branch": 3, "at": "q = (1/15, 0, 0)", "equivalent_wavevectors": 4, "frequency_cm-1": 25, "speed_km_per_s": 4.3, "lifetime_ps": 58, "percent_of_heat": 2.9}, {"branch": 2, "at": "q = (1/15, 0, 0)", "equivalent_wavevectors": 4, "frequency_cm-1": 17, "speed_km_per_s": 3.0, "lifetime_ps": 120, "percent_of_heat": 2.9}, {"branch": 3, "at": "q = (1/15, 1/15, 1/5)", "equivalent_wavevectors": 8, "frequency_cm-1": 41, "speed_km_per_s": 3.9, "lifetime_ps": 27, "percent_of_heat": 1.9}, {"branch": 2, "at": "q = (1/15, 0, 1/5)", "equivalent_wavevectors": 8, "frequency_cm-1": 21, "speed_km_per_s": 2.5, "lifetime_ps": 52, "percent_of_heat": 1.8}, {"branch": 2, "at": "q = (2/15, 1/15, 1/5)", "equivalent_wavevectors": 16, "frequency_cm-1": 33, "speed_km_per_s": 2.5, "lifetime_ps": 37, "percent_of_heat": 1.8}, {"branch": 1, "at": "q = (1/15, 0, 1/5)", "equivalent_wavevectors": 8, "frequency_cm-1": 19, "speed_km_per_s": 1.9, "lifetime_ps": 92, "percent_of_heat": 1.8}, {"branch": 3, "at": "q = (1/15, 1/15, 0)", "equivalent_wavevectors": 4, "frequency_cm-1": 39, "speed_km_per_s": 4.4, "lifetime_ps": 38, "percent_of_heat": 1.8}, {"branch": 3, "at": "q = (1/15, 0, 1/5)", "equivalent_wavevectors": 8, "frequency_cm-1": 30, "speed_km_per_s": 3.3, "lifetime_ps": 29, "percent_of_heat": 1.7}], "heat_capacity_weighted_anharmonic_linewidth_percent_of_frequency": 2.8, "cubic_forces_at_classical_thermal_displacements_percent_of_harmonic": 15, "four_phonon_percent_of_heat_carrying_phonons_scattering": 11, "tunnelling_percent_of_conductivity": 3}, "structure": {"cell": {"a": 3.904, "c": 9.291}, "sites": [["Gd", "1a", 0, 0, 0], ["Bi", "2h", 0.5, 0.5, 0.2694], ["O", "4i", 0, 0.5, 0.152], ["Br", "1b", 0, 0, 0.5]], "relaxed_in": "r²SCAN", "starting_structure": "a measured one from the Crystallography Open Database"}, "ground_state": {"method": "r²SCAN", "program": "dft", "energy_above_hull_meV_per_atom": 0, "magnetic_order": "antiferromagnetic"}, "notes_on_the_results": {"notes": ["The conductivity would be 19% higher without four-phonon scattering, and unchanged in the relaxation-time approximation.", "Our own correction for the longest sound waves, which phono3py's mesh samples poorly, gives 7% of the conductivity.", "The grains' walls are taken to scatter every phonon. The conductivity in grains includes 0.22 W/(m K) of tunnelling, which was calculated again with the walls' scattering added to the modes' widths. The values by axis within one grain include tunnelling.", "Tunnelling isn't calculated again for the mean values without four-phonon scattering and with one isotope of each element, but is held at 0.22 W/(m K).", "By the fitted force constants, the lowest optical mode at Γ is 57 cm⁻¹, moving the atoms mostly perpendicular to c, with 96% of its kinetic energy on Bi; and the lowest mode of the waves that double the cell, at Z, is 23 cm⁻¹, moving the atoms mostly perpendicular to c, with 69% of its kinetic energy on Bi and 23% on Gd. Under 40 cm⁻¹ the fit can be off by tens of cm⁻¹, and can hide a weak instability. A mode can be low because its atoms are heavy, so these shares needn't show which atom is held most loosely.", "A separate calculation of its harmonic spectrum, by frozen waves, found no imaginary mode at its own wavevectors."]}, "run_times": {"this_property": ["Drawing of randomly displaced supercells: 2 s on 4 vCPUs (AMD EPYC).", "r²SCAN single point, 52 runs (spin-polarised): from 18 s (48 atoms, 6 k-points) to 2.0 min (80 atoms, 12 k-points) on 16 vCPUs, summing to 42 min.", "PBEsol single point (16 atoms, 32 k-points, spin-polarised): 11 s on 4 vCPUs (AMD EPYC).", "PBEsol relaxation (16 atoms, 32 k-points, spin-polarised, 6 steps): 17 s on 4 vCPUs (AMD EPYC).", "PBEsol relaxation (16 atoms, 147 k-points, spin-polarised, 2 steps): 9 s on 16 vCPUs (AMD EPYC).", "PBEsol single point with band energies (16 atoms, 147 k-points, bands at 49 k-points, spin-polarised): 14 s on 16 vCPUs (AMD EPYC).", "PBEsol single point with band energies, 2 runs (16 atoms, 147 k-points, spin-polarised): 19 s (bands at 18 k-points) and 19 s (bands at 10 k-points) on 4 vCPUs (AMD EPYC).", "PBEsol DFPT permittivity and Born charges with their ground state (16 atoms, 100 k-points, 240-point k-mesh for the field's response in a reduced basis, spin-polarised): 4.6 min on 16 vCPUs (AMD EPYC).", "phono3py and FourPhonon, phonon Boltzmann transport with three-phonon scattering and randomly sampled four-phonon processes, after a fit of force constants to given forces (8 atoms, 1,125 three-phonon q-points): 1.8 min on 16 vCPUs (AMD EPYC).", "Together these used 13 vCPU-hours."]}}